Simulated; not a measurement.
{"formula": "Cs2LiGeBr5", "space_group": "Cmc2_1", "property": "spin–orbit splittings at the band edges", "method": {"name": "r²SCAN with spin–orbit coupling", "program": "dft", "known_error": "In our tests on 11 semiconductors with no atom heavier than tellurium, r²SCAN's split-off energies were typically 5% under the measured ones (in Carrier and Wei, arXiv:cond-mat/0403409), while its gaps are usually too narrow, and its spin splittings have had only one test against measurement (Sakano et al., arXiv:1205.3005)."}, "notes": ["The bands, and so the gap, were made self-consistent with spin–orbit coupling, with no atom moved.", "Coordinates of k are in the reciprocal axes of the conventional cell.", "The remaining notes are on the crystal's structure and ground state.", "The gap of a halide in r²SCAN+rVV10 is typically 25 to 35% too narrow, by our tests."], "structure": {"cell": {"a": 4.322, "b": 20.305, "c": 14.147}, "sites": [["Cs", "4a", 0, 0.1009, 0], ["Cs", "4a", 0, 0.1314, 0.3887], ["Li", "4a", 0, 0.432, 0.2263], ["Ge", "4a", 0, 0.2136, 0.6708], ["Br", "4a", 0, 0.0632, 0.6329], ["Br", "4a", 0, 0.2758, 0.0415], ["Br", "4a", 0, 0.3093, 0.3054], ["Br", "4a", 0, 0.3397, 0.6908], ["Br", "4a", 0, 0.4985, 0.3699]], "relaxed_in": "r²SCAN+rVV10", "starting_structure": "a calculated one from the Alexandria database"}, "values": {"r²SCAN_gap_without_the_coupling_eV": 2.79, "r²SCAN_gap_with_the_coupling_eV": 2.75, "valence_top_at": "near k = (0.29, 0.96, 0)", "conduction_bottom_at": "zone-boundary point k = (0, 1, 0)", "valence_spin_splitting_meV": 9, "conduction_spin_splitting_meV": 0, "conduction_spin_splitting_coefficient_α_eV_Å": "under 0.05"}, "ground_state": {"method": "r²SCAN+rVV10", "program": "dft", "energy_above_hull_meV_per_atom": 46, "magnetic_order": "none"}, "notes_on_the_results": {"notes": ["Without the coupling, neither edge is a threefold level that lies clear of the other bands, so no split-off energy is given.", "Spins at the valence edge: the band's two branches lie 9.5 meV apart. The edge is a valley away from the k-points at which time reversal makes them meet, so it has no linear coefficient. Of such points the band comes nearest to the edge at the zone-boundary point k = (0.5, 0.5, 0), 137 meV lower, near which its branches part by 2αk, with α of 0.13 eV Å roughly along [1 0 0], under 0.05 along [3 −2 0], and next to nothing at right angles to both.", "Spins at the conduction edge: the band's two branches lie within 1 meV of each other. Near the zone-boundary point k = (0, 1, 0) they have no splitting that is linear in k, or one with a coefficient under 0.05 eV Å. The fit gives about 0.045, which is too small to be resolved here."]}, "run_times": {"this_property": ["r²SCAN single point, 2 runs (18 atoms): 27 s (20 k-points) and 53 s (81 k-points) on 4 vCPUs (Intel Xeon).", "r²SCAN single point with band energies, 2 runs (18 atoms, 20 k-points): 11 s (bands at 19 k-points) and 23 s (bands at 28 k-points) on 16 vCPUs (Intel Xeon).", "r²SCAN single point with band energies, 2 runs (18 atoms, 20 k-points, bands at 10 k-points): 43 to 45 s each on 4 vCPUs (Intel Xeon).", "r²SCAN+SOC single point with band energies (18 atoms, 20 k-points, with a search for the band edges over many further k-points): 1.8 min on 16 vCPUs (Intel Xeon).", "Together these used 49 vCPU-minutes."]}}